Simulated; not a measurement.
{"formula": "C16H20FNO2", "space_group": "P1", "property": "band gap", "method": {"name": "HSE06, without phonons or spin–orbit coupling, but for the values that name the coupling", "program": "dft", "known_error": "In our tests on crystals of molecules or rare-gas atoms, HSE06's gap was 2 to 4.6 eV narrower than our G₀W₀'s and 3.8 narrower than one measured band gap, though 0.3 above one edge of absorption."}, "notes": ["Coordinates of k are in the reciprocal axes of the conventional cell."], "structure": {"cell": {"a": 8.692, "b": 9.303, "c": 9.453, "alpha": 65.64, "beta": 78.09, "gamma": 76.02}, "sites": [["C", "1a", 0, 0, 0], ["C", "1a", -0.0049, 0.2595, 0.3361], ["C", "1a", 0.0056, 0.1304, 0.858], ["C", "1a", 0.0764, 0.5054, 0.1304], ["C", "1a", 0.0677, 0.8232, 0.6879], ["C", "1a", 0.0967, 0.4495, 0.4019], ["C", "1a", 0.1106, 0.963, 0.1028], ["C", "1a", 0.1207, 0.2268, 0.8172], ["C", "1a", 0.1254, 0.3718, 0.6678], ["C", "1a", 0.2258, 0.0591, 0.0621], ["C", "1a", 0.2308, 0.1902, 0.9208], ["C", "1a", 0.231, 0.7371, 0.6568], ["C", "1a", 0.3523, 0.9873, 0.548], ["C", "1a", 0.3674, 0.8117, 0.6595], ["C", "1a", 0.3855, 0.7984, 0.8219], ["C", "1a", 0.4657, 0.3099, 0.1536], ["C", "1a", 0.5064, 0.7285, 0.2655], ["C", "1a", 0.4975, 0.0554, 0.5413], ["C", "1a", 0.5125, 0.5869, 0.3972], ["C", "1a", 0.5343, 0.8622, 0.8127], ["C", "1a", 0.5848, 0.1306, 0.7314], ["C", "1a", 0.6151, 0.8297, 0.232], ["C", "1a", 0.607, 0.3139, 0.0667], ["C", "1a", 0.6279, 0.5437, 0.497], ["C", "1a", 0.631, 0.3951, 0.643], ["C", "1a", 0.6976, 0.4447, 0.0269], ["C", "1a", 0.7305, 0.7868, 0.3316], ["C", "1a", 0.7374, 0.6445, 0.4629], ["C", "1a", 0.8382, 0.2954, 0.2699], ["C", "1a", 0.8553, 0.3955, 0.0944], ["C", "1a", 0.9213, 0.546, 0.061], ["C", "1a", 0.9585, 0.8702, 0.5906], ["H", "1a", 0.0467, 0.4772, 0.683], ["H", "1a", 0.0413, 0.8492, 0.7933], ["H", "1a", 0.0845, 0.1818, 0.2863], ["H", "1a", 0.1099, 0.8578, 0.2111], ["H", "1a", 0.1174, 0.6128, 0.1167], ["H", "1a", 0.1696, 0.4394, 0.0712], ["H", "1a", 0.2457, 0.3996, 0.6297], ["H", "1a", 0.2432, 0.7221, 0.5458], ["H", "1a", 0.2441, 0.0572, 0.5866], ["H", "1a", 0.3141, 0.0303, 0.1401], ["H", "1a", 0.2809, 0.8668, 0.867], ["H", "1a", 0.3209, 0.2643, 0.891], ["H", "1a", 0.3422, -0.0004, 0.4298], ["H", "1a", 0.3973, 0.6733, 0.9035], ["H", "1a", 0.4154, 0.7589, 0.1897], ["H", "1a", 0.4014, 0.2125, 0.1855], ["H", "1a", 0.4097, 0.4042, 0.1971], ["H", "1a", 0.4258, 0.5108, 0.4216], ["H", "1a", 0.477, 0.7451, 0.6184], ["H", "1a", 0.4814, 0.1835, 0.4726], ["H", "1a", 0.5473, 0.8628, 0.9245], ["H", "1a", 0.5491, 0.4175, 0.7395], ["H", "1a", 0.6025, -0.0019, 0.484], ["H", "1a", 0.6118, 0.9389, 0.1276], ["H", "1a", 0.6402, 0.7855, 0.7794], ["H", "1a", 0.6222, 0.5417, 0.0598], ["H", "1a", 0.6622, 0.221, 0.0213], ["H", "1a", 0.7501, 0.3518, 0.68], ["H", "1a", 0.7445, 0.3588, 0.3306], ["H", "1a", 0.8167, 0.864, 0.3058], ["H", "1a", 0.803, 0.1817, 0.2932], ["H", "1a", 0.8273, 0.6122, 0.5404], ["H", "1a", 0.8325, 0.6235, 0.1112], ["H", "1a", 0.8408, 0.9357, 0.6126], ["H", "1a", 0.9093, 0.9267, 0.0287], ["H", "1a", 0.9195, 0.1555, 0.7792], ["H", "1a", 0.9379, 0.3228, 0.0348], ["H", "1a", 0.9417, 0.612, 0.935], ["H", "1a", 0.9807, 0.1968, 0.4623], ["H", "1a", 0.985, 0.8449, 0.4849], ["O", "1a", 0.0733, 0.3403, 0.5503], ["O", "1a", 0.1501, 0.5709, 0.371], ["O", "1a", 0.5817, 0.2753, 0.6114], ["O", "1a", 0.6329, 0.101, 0.8551], ["N", "1a", 0.0557, 0.4063, 0.2969], ["N", "1a", 0.5281, 0.0265, 0.698], ["F", "1a", 0.2486, 0.5787, 0.7743], ["F", "1a", 0.734, 0.5118, 0.8609]], "relaxed_in": "r²SCAN+rVV10", "starting_structure": "a measured one from the Crystallography Open Database"}, "values": {"band_gap_eV": 5.35, "gap_type": "direct", "valence_top_at": "zone-boundary point k = (0, 0.5, 0.5)", "conduction_bottom_at": "zone-boundary point k = (0, 0.5, 0.5)", "least_direct_gap_eV": 5.35, "band_gap_with_spin_orbit_eV": 5.35}, "ground_state": {"method": "r²SCAN+rVV10", "program": "dft", "energy_above_hull_meV_per_atom": 181, "band_gap_eV": 4.3, "magnetic_order": "none"}, "notes_on_the_results": {"notes": ["The valence bands are as high at the zone-boundary point k = (0, 0, 0.5), to within 0.01 eV.", "Spin–orbit coupling doesn't change the gap in r²SCAN on this structure, and so is taken not to change HSE06's.", "The remaining notes are on the crystal's structure and ground state.", "Its volume ends 6% smaller than in the measured structure from which it began. The calculation leaves out thermal and zero-point expansion."]}, "run_times": {"this_property": ["HSE06 single point with band energies (80 atoms, 8 k-points, bands at 4 k-points): 57 s on 32 vCPUs (Intel Xeon).", "r²SCAN single point, 2 runs (80 atoms): 11 s (18 k-points) and 27 s (64 k-points) on 16 vCPUs (AMD EPYC).", "r²SCAN single point with band energies, 2 runs (80 atoms, 18 k-points): 23 s (bands at 14 k-points) and 35 s (bands at 68 k-points) on 16 vCPUs (AMD EPYC).", "r²SCAN+SOC single point with band energies (80 atoms, 18 k-points, with a search for the band edges over many further k-points): 2.3 min on 16 vCPUs (AMD EPYC).", "Together these used 93 vCPU-minutes.", "Of these, the runs added for a study of the band edges with spin–orbit coupling (methods run: r²SCAN, r²SCAN+SOC) used 62 vCPU-minutes.", "A calculation may also rest on runs that weren't added for it."]}}